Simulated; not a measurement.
{"formula": "Cs3YAc2O6", "space_group": "C2/m", "property": "spin–orbit splittings at the band edges", "method": {"name": "r²SCAN with spin–orbit coupling", "program": "dft", "known_error": "In our tests on 11 semiconductors with no atom heavier than tellurium, r²SCAN's split-off energies were typically 5% under the measured ones (in Carrier and Wei, arXiv:cond-mat/0403409), while its gaps are usually too narrow, and its spin splittings have had only one test against measurement (Sakano et al., arXiv:1205.3005)."}, "notes": ["The bands, and so the gap, were made self-consistent with spin–orbit coupling, with no atom moved.", "The crystal has an inversion, which with time reversal keeps every level twofold, so no band's spins are split.", "Coordinates of k are in the reciprocal axes of the conventional cell.", "The remaining notes are on the crystal's structure and ground state.", "The gap in r²SCAN is typically 20 to 30% too narrow, by our tests.", "With spin–orbit coupling a gap in r²SCAN is usually too narrow, so it needn't be nearer the real one than the gap without."], "structure": {"cell": {"a": 6.534, "b": 11.312, "c": 7.246, "beta": 107.39}, "sites": [["Cs", "2a", 0, 0, 0], ["Cs", "4g", 0, 0.3362, 0], ["Y", "2d", 0, 0.5, 0.5], ["Ac", "4h", 0, 0.1669, 0.5], ["O", "4i", 0.2467, 0, 0.6725], ["O", "8j", 0.2121, 0.3448, 0.6707]], "relaxed_in": "r²SCAN", "starting_structure": "a calculated one from the Alexandria database"}, "values": {"r²SCAN_gap_without_the_coupling_eV": 2.91, "r²SCAN_gap_with_the_coupling_eV": 2.71, "valence_top_at": "zone-boundary point k = (0, 1, 0)", "conduction_bottom_at": "zone-boundary point k = (0, 1, 0)", "valence_spin_splitting_meV": 0, "valence_spin_splitting_coefficient_α_eV_Å": 0, "conduction_spin_splitting_meV": 0, "conduction_spin_splitting_coefficient_α_eV_Å": 0}, "ground_state": {"method": "r²SCAN", "program": "dft", "energy_above_hull_meV_per_atom": 15, "magnetic_order": "none"}, "notes_on_the_results": {"notes": ["Without the coupling, neither edge is a threefold level that lies clear of the other bands, so no split-off energy is given."]}, "run_times": {"this_property": ["r²SCAN+SOC single point with band energies (12 atoms, 36 k-points, with a search for the band edges over many further k-points): 4.6 min on 16 vCPUs (Intel Xeon)."]}}